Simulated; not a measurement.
{"formula": "Ni3N", "space_group": "P6_322", "property": "lattice thermal conductivity", "of": {"temperature_K": 300}, "method": {"name": "the phonons' Boltzmann equation with three-phonon, four-phonon and isotope scattering but none by electrons, and wave-like tunnelling between branches, on forces from r²SCAN", "program": "The DFT code, phono3py 4.13 and FourPhonon 1.3, with our own scripts for the force constants", "known_error": "In our test on six metals, against the lattice's part in published calculations that have the electrons' scattering, three came within 15% and three were about 2 to 4 times too high, and four carbides and nitrides that we checked for their high values were 4 to 9 times too high."}, "notes": ["The conductivity is a mean over directions, for the perfect lattice as it is at 0 K, whether or not that survives to this temperature.", "The force constants were fitted to the forces in 108 randomly displaced supercells, without the long-range forces of Born charges, which need a gap.", "In r²SCAN the crystal has no gap, or one of under 0.1 eV. Heat that electrons carry, which is most of a good metal's, is left out, and so is their scattering of phonons. In our test, InAs, InSb and black phosphorus, whose calculated gaps are under 0.1 eV, came within 13% of their measured conductivities. Cu, TiC and θ-TaN came within 15% of the lattice's part in published calculations that have that scattering, but W was 4 times as high. Al was about 2 to 3.5 times as high as published even without it.", "The strongest bonds set the cubic forces' share, which says little of a loosely held atom.", "The carriers' medians are weighted by the heat that each mode carries, and that of the free path needn't be the product of the other two. These medians follow whichever modes still carry the heat, so more scattering can raise them.", "Branches are counted from the lowest at each wavevector.", "The phonons' mesh has 1,331 wavevectors, and a listed mode's share of the heat is that of all its equivalent wavevectors together. The modes nearest Γ also stand for the longer waves that the mesh misses, so their shares, and those of the lowest frequencies, depend on the mesh.", "Tunnelling between branches is in the conductivity, and is left out of the shares of the heat and of the medians. Tunnelling isn't calculated again for any figure in grains, with one isotope or without four-phonon scattering.", "The grains' walls are taken to scatter every phonon.", "The heat capacity and the diffusivity too are the vibrations' alone.", "The supercells' electrons are smeared by 0.2 eV, which weakens any anomaly that comes from the Fermi surface.", "Wavevectors q are in the reciprocal axes of the conventional cell."], "structure": {"cell": {"a": 4.573, "c": 4.238}, "sites": [["Ni", "6g", 0.329, 0, 0], ["N", "2c", "1/3", "2/3", 0.25]], "relaxed_in": "r²SCAN", "starting_structure": "a calculated one from the Materials Project"}, "values": {"conductivity_W_per_m_K": 6.4, "conductivity_by_axis_W_per_m_K": {"a": 5.6, "b": 5.6, "c": 7.9}, "isotopically_pure_conductivity_W_per_m_K": 6.6, "conductivity_in_100_nm_grains_W_per_m_K": 5.1, "lattice_thermal_diffusivity_mm2_per_s": 1.8, "isochoric_heat_capacity_MJ_per_m3_K": 3.61, "heat_carriers": {"median_free_path_nm": 11, "median_speed_km_per_s": 2.5, "median_lifetime_ps": 5.3, "percent_of_heat_capacity_that_carries_half_the_heat": 2.3}, "frequency_below_which_heat_is_carried_cm-1": {"50%": 97, "90%": 194}, "percent_of_heat_by_frequency_cm-1": {"0 to 50": 20, "50 to 100": 34, "100 to 150": 21, "150 to 200": 16, "200 to 250": 3, "250 to 300": 2, "over 300": 3}, "percent_of_heat_by_branch": {"1": 20, "2": 20, "3": 29, "4": 3, "5": 2, "6": 4, "7 to 24": 23}, "modes_that_carry_the_most_heat": [{"branch": 3, "at": "q = (1/11, 0, 0)", "equivalent_wavevectors": 6, "frequency_cm-1": 47, "speed_km_per_s": 6.0, "lifetime_ps": 20, "percent_of_heat": 5.1}, {"branch": 3, "at": "q = (1/11, 0, 1/11)", "equivalent_wavevectors": 12, "frequency_cm-1": 65, "speed_km_per_s": 5.8, "lifetime_ps": 11, "percent_of_heat": 4.5}, {"branch": 3, "at": "q = (0, 0, 1/11)", "equivalent_wavevectors": 2, "frequency_cm-1": 43, "speed_km_per_s": 5.9, "lifetime_ps": 30, "percent_of_heat": 2.5}, {"branch": 1, "at": "q = (1/11, 0, 0)", "equivalent_wavevectors": 6, "frequency_cm-1": 23, "speed_km_per_s": 3.0, "lifetime_ps": 33, "percent_of_heat": 2.1}, {"branch": 1, "at": "q = (1/11, 0, 1/11)", "equivalent_wavevectors": 12, "frequency_cm-1": 30, "speed_km_per_s": 2.9, "lifetime_ps": 20, "percent_of_heat": 2.0}, {"branch": 3, "at": "q = (1/11, 1/11, 1/11)", "equivalent_wavevectors": 12, "frequency_cm-1": 90, "speed_km_per_s": 5.1, "lifetime_ps": 7.6, "percent_of_heat": 1.9}, {"branch": 2, "at": "q = (1/11, 0, 1/11)", "equivalent_wavevectors": 12, "frequency_cm-1": 33, "speed_km_per_s": 3.1, "lifetime_ps": 15, "percent_of_heat": 1.8}, {"branch": 3, "at": "q = (1/11, 0, 2/11)", "equivalent_wavevectors": 12, "frequency_cm-1": 96, "speed_km_per_s": 5.0, "lifetime_ps": 7.3, "percent_of_heat": 1.8}], "heat_capacity_weighted_anharmonic_linewidth_percent_of_frequency": 0.95, "cubic_forces_at_classical_thermal_displacements_percent_of_harmonic": 23, "four_phonon_percent_of_heat_carrying_phonons_scattering": 13, "tunnelling_percent_of_conductivity": 3}, "ground_state": {"method": "r²SCAN", "program": "dft", "energy_above_hull_meV_per_atom": 31, "magnetic_order": "none"}, "notes_on_the_results": {"notes": ["The conductivity would be 21% higher without four-phonon scattering, and 2% higher in the relaxation-time approximation.", "Our own correction for the longest sound waves, which phono3py's mesh samples poorly, gives 9% of the conductivity.", "A separate calculation of its harmonic spectrum, by frozen waves, found no imaginary mode at its own wavevectors."]}, "run_times": {"this_property": ["Drawing of randomly displaced supercells: 1 s on 4 vCPUs (Intel Xeon).", "r²SCAN single point, 112 runs: from 34 s (24 atoms, 72 k-points) to 5.2 min (40 atoms, 128 k-points) on 16 vCPUs, summing to 3.3 h.", "phono3py and FourPhonon, phonon Boltzmann transport with three-phonon scattering and randomly sampled four-phonon processes, after a fit of force constants to given forces (8 atoms, 1,331 three-phonon q-points): 3.9 min on 16 vCPUs (AMD EPYC).", "Together these used 55 vCPU-hours."]}}